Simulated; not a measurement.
{"material": "amorphous Mg₀.₈Ba₀.₂O₁ on Ge", "family": "amorphous insulators on silicon, germanium and other cubic channels", "design": {"channel": "Ge", "host": "Mg", "guest": "Ba", "share": 0.2, "nitrogen": 0}, "what": "one periodic stack of amorphous Mg₀.₈Ba₀.₂O₁ and Ge(001), with two interfaces", "formula": "Ba15Mg60Ge88O91", "method": "A stack is periodic, with two abrupt interfaces on Ge(001), and has no native oxide, interlayer, hydrogen or fixed charge. The insulator has just enough extra anions to take the electrons of the faces' cut bonds. The insulator was melted and quenched between the faces by the learned potential PET-MAD, with every mass set to 25 u, under restraints that keep the channel whole, its back bonds free of anions, the anions apart and the film unpolarised. Then r²SCAN relaxed it for up to about eight steps at one k-point, with the channel's inner planes held, and lined up the two sides by the potentials at their atoms. The insulator's edges are medians over 6 cells of the glass alone, which PET-MAD quenched and r²SCAN relaxed. They are from PBE0 with 1/ε∞ of exact exchange, in one snapshot of PET-MAD's zero-point and 300 K vibrations. The channel's edges are HSE06's at r²SCAN's lattice, with the valence edge raised as spin–orbit coupling raises r²SCAN's. The code is our DFT code, but for the channel's lattice and spin–orbit shift and the glass's ε∞, which are VASP's.", "check_against_measurements": {"summary": "This method failed its check, against internal photoemission from one group on 12 channels and photoemission from seven groups on silicon. Between channels, a change in the insulator's conduction edge over the channel's valence edge was 0.68 eV off (root mean square), where 0.5 was allowed and predicting no change gives 0.70. A change of insulator was 0.69 eV off for electrons, against 0.64, and 0.87 for holes, against 0.92. Without silica, both were about twice as far off as predicting no change. Against internal photoemission, the conduction edges of insulators other than silica lay 0.5 eV too low on silicon, on average, and 0.5 eV too high on germanium. Barriers for holes were 0.7 eV too high on average, and Al₂O₃'s and HfO₂'s on silicon 0.9 to 2.3 eV too high. Nine of the alloy channels weren't compared, SiGe among them. The channel's gap, which the barrier for electrons subtracts, is unchecked, as are the density, the permittivity and the bonds.", "properties": {}}, "caveats": ["The potential feels no long-range field, and it sets where the ions near the interface end up, and so the interface's dipole. Melting eight pairs again in r²SCAN moved their mean barriers by up to 0.7 eV, and the standard errors leave that out.", "A stack has a gap if r²SCAN gives it over 0.3 eV at its one k-point. The others are averaged in, and the mean is unsound if they are the majority.", "By our own rule, a cell is partly crystallised if its cations' strongest Bragg peak is over half a perfect crystal's. Glassy ones have 0.15 to 0.4 of it, and some lie between.", "The hybrid's gaps of these glasses can miss those of real films by about 2 eV either way. Silica's is 9.9 eV against a measured 8.9 (Afanas'ev and Stesmans, 2000)."], "this_stack": {"electron_barrier_ev": 2.626, "hole_barrier_ev": 2.148, "r2scan_gap_at_one_k_point_ev": 0.794}, "mean_of_all_stacks": {"electron_barrier_ev": 2.576, "hole_barrier_ev": 2.198, "percent_with_a_gap": 90.0}, "partly_crystallised": false, "strongest_bragg_peak_of_the_cations": 0.174, "mean_atom_of_the_channel_faces": {"bonds_to_insulator_anions": 2.062, "bonds_to_insulator_cations": 0.312, "bonds_along_the_face": 0.0, "share_with_under_four_bonds": 0.0}, "largest_force_left_ev_angstrom": 0.417, "quench_ps": 13.8, "structure_from_learned_potential": {"lattice_angstrom": [[11.361, 0.0, 0.0], [0.0, 11.361, 0.0], [0.0, 0.0, 34.729]], "sites_fractional": [["Ge", 0.0212, 0.9996, 0.4075], ["Ge", 0.232, 0.2135, 0.4122], ["Ge", 0.9719, 0.4757, 0.4145], ["Ge", 0.2683, 0.7757, 0.4118], ["Ge", 0.4782, 0.9945, 0.4052], ["Ge", 0.7625, 0.2667, 0.4059], ["Ge", 0.5267, 0.5219, 0.4052], ["Ge", 0.7438, 0.7281, 0.4123], ["Ge", 0.1237, 0.3702, 0.375], ["Ge", 0.3672, 0.1277, 0.3646], ["Ge", 0.1338, 0.8727, 0.3655], ["Ge", 0.3762, 0.6325, 0.3705], ["Ge", 0.6324, 0.3827, 0.3646], ["Ge", 0.8802, 0.1223, 0.3695], ["Ge", 0.631, 0.8746, 0.3713], ["Ge", 0.8757, 0.6157, 0.369], ["Ge", 0.0029, 0.2514, 0.3291], ["Ge", 0.2497, 0.9994, 0.3246], ["Ge", 0.0, 0.7471, 0.3285], ["Ge", 0.2488, 0.4991, 0.3314], ["Ge", 0.5016, 0.2527, 0.3273], ["Ge", 0.7518, 0.0003, 0.3289], ["Ge", 0.5021, 0.7534, 0.3286], ["Ge", 0.7544, 0.5039, 0.3248], ["Ge", 0.125, 0.125, 0.2862], ["Ge", 0.375, 0.375, 0.2862], ["Ge", 0.125, 0.625, 0.2862], ["Ge", 0.375, 0.875, 0.2862], ["Ge", 0.625, 0.125, 0.2862], ["Ge", 0.875, 0.375, 0.2862], ["Ge", 0.625, 0.625, 0.2862], ["Ge", 0.875, 0.875, 0.2862], ["Ge", 0.0, 0.0, 0.2453], ["Ge", 0.25, 0.25, 0.2453], ["Ge", 0.0, 0.5, 0.2453], ["Ge", 0.25, 0.75, 0.2453], ["Ge", 0.5, 0.0, 0.2453], ["Ge", 0.75, 0.25, 0.2453], ["Ge", 0.5, 0.5, 0.2453], ["Ge", 0.75, 0.75, 0.2453], ["Ge", 0.125, 0.375, 0.2045], ["Ge", 0.375, 0.125, 0.2045], ["Ge", 0.125, 0.875, 0.2045], ["Ge", 0.375, 0.625, 0.2045], ["Ge", 0.625, 0.375, 0.2045], ["Ge", 0.875, 0.125, 0.2045], ["Ge", 0.625, 0.875, 0.2045], ["Ge", 0.875, 0.625, 0.2045], ["Ge", 0.0, 0.25, 0.1636], ["Ge", 0.25, 0.0, 0.1636], ["Ge", 0.0, 0.75, 0.1636], ["Ge", 0.25, 0.5, 0.1636], ["Ge", 0.5, 0.25, 0.1636], ["Ge", 0.75, 0.0, 0.1636], ["Ge", 0.5, 0.75, 0.1636], ["Ge", 0.75, 0.5, 0.1636], ["Ge", 0.125, 0.125, 0.1227], ["Ge", 0.375, 0.375, 0.1227], ["Ge", 0.125, 0.625, 0.1227], ["Ge", 0.375, 0.875, 0.1227], ["Ge", 0.625, 0.125, 0.1227], ["Ge", 0.875, 0.375, 0.1227], ["Ge", 0.625, 0.625, 0.1227], ["Ge", 0.875, 0.875, 0.1227], ["Ge", 0.0006, 0.0032, 0.0831], ["Ge", 0.2531, 0.2444, 0.0803], ["Ge", 0.0002, 0.5046, 0.0798], ["Ge", 0.2425, 0.7614, 0.0802], ["Ge", 0.5029, 0.9974, 0.0805], ["Ge", 0.7475, 0.2534, 0.0825], ["Ge", 0.5075, 0.4972, 0.0821], ["Ge", 0.7501, 0.7523, 0.0813], ["Ge", 0.1313, 0.3768, 0.0408], ["Ge", 0.3772, 0.1136, 0.0382], ["Ge", 0.1239, 0.901, 0.0373], ["Ge", 0.3877, 0.6397, 0.0472], ["Ge", 0.6375, 0.3786, 0.0387], ["Ge", 0.8806, 0.1346, 0.0452], ["Ge", 0.6327, 0.8803, 0.0381], ["Ge", 0.877, 0.6393, 0.0388], ["Ge", 0.9842, 0.2701, 0.0014], ["Ge", 0.251, 0.0116, 0.9888], ["Ge", 0.9774, 0.7968, 0.9984], ["Ge", 0.2842, 0.4975, 0.0093], ["Ge", 0.4886, 0.2632, 0.0025], ["Ge", 0.7666, 0.0144, 0.0017], ["Ge", 0.5309, 0.7263, 0.0014], ["Ge", 0.7627, 0.5061, 0.9967], ["O", 0.7865, 0.8208, 0.5508], ["O", 0.3571, 0.6429, 0.7521], ["O", 0.0456, 0.2695, 0.4959], ["O", 0.755, 0.2204, 0.7197], ["O", 0.4794, 0.6399, 0.51], ["O", 0.2999, 0.1024, 0.753], ["Ba", 0.7191, 0.4135, 0.7632], ["Mg", 0.7235, 0.0918, 0.7554], ["Ba", 0.708, 0.7816, 0.7226], ["Ba", 0.124, 0.5297, 0.5193], ["O", 0.2302, 0.6814, 0.5651], ["O", 0.1849, 0.7191, 0.6727], ["O", 0.2604, 0.5116, 0.84], ["Ba", 0.103, 0.3871, 0.7303], ["Mg", 0.3998, 0.375, 0.9361], ["O", 0.9966, 0.7749, 0.515], ["Ba", 0.8549, 0.8015, 0.9063], ["O", 0.349, 0.9068, 0.5245], ["Mg", 0.9982, 0.9034, 0.7263], ["Mg", 0.9404, 0.6271, 0.7574], ["Mg", 0.682, 0.4037, 0.5296], ["Mg", 0.8571, 0.6703, 0.5358], ["Mg", 0.8822, 0.1154, 0.6977], ["O", 0.5772, 0.4477, 0.5754], ["Mg", 0.4627, 0.0821, 0.7641], ["O", 0.3818, 0.8834, 0.4283], ["O", 0.8623, 0.695, 0.8027], ["Mg", 0.4461, 0.3594, 0.7924], ["O", 0.0789, 0.3708, 0.5804], ["O", 0.9428, 0.4772, 0.8789], ["O", 0.9346, 0.7469, 0.714], ["O", 0.5276, 0.1255, 0.6628], ["Mg", 0.7829, 0.1221, 0.5509], ["Ba", 0.9297, 0.9212, 0.8125], ["O", 0.2748, 0.7119, 0.898], ["Mg", 0.4978, 0.9699, 0.6891], ["Mg", 0.1652, 0.224, 0.9186], ["O", 0.6857, 0.6309, 0.8807], ["O", 0.6649, 0.6146, 0.6394], ["Mg", 0.8543, 0.8853, 0.4999], ["O", 0.8963, 0.4834, 0.7287], ["O", 0.4335, 0.2886, 0.8448], ["Ba", 0.3856, 0.0474, 0.583], ["O", 0.7165, 0.5809, 0.5224], ["Mg", 0.0172, 0.7413, 0.4598], ["O", 0.5224, 0.7664, 0.5776], ["Mg", 0.512, 0.6217, 0.773], ["O", 0.4928, 0.7443, 0.9517], ["O", 0.827, 0.3818, 0.6273], ["O", 0.1918, 0.7462, 0.4534], ["O", 0.5712, 0.0874, 0.8916], ["Mg", 0.4487, 0.9181, 0.4817], ["Mg", 0.6299, 0.8868, 0.5519], ["Mg", 0.3319, 0.724, 0.703], ["Mg", 0.6359, 0.6974, 0.4867], ["O", 0.6957, 0.2095, 0.4475], ["Mg", 0.9782, 0.2763, 0.5475], ["O", 0.7432, 0.1124, 0.9625], ["O", 0.3207, 0.9724, 0.8869], ["O", 0.8103, 0.2909, 0.5307], ["Mg", 0.8992, 0.4056, 0.6787], ["Mg", 0.3753, 0.7456, 0.5431], ["O", 0.644, 0.0445, 0.5763], ["O", 0.612, 0.885, 0.4936], ["O", 0.8354, 0.0618, 0.6454], ["O", 0.6129, 0.8834, 0.6561], ["O", 0.5073, 0.2501, 0.7505], ["O", 0.032, 0.5061, 0.6587], ["O", 0.8613, 0.9984, 0.7408], ["O", 0.5007, 0.2346, 0.9514], ["O", 0.9804, 0.9131, 0.4469], ["Mg", 0.5829, 0.6113, 0.5585], ["Mg", 0.4406, 0.3525, 0.556], ["O", 0.8936, 0.3923, 0.99], ["O", 0.338, 0.9018, 0.6925], ["Ba", 0.2289, 0.0403, 0.8226], ["O", 0.6196, 0.5778, 0.7314], ["O", 0.8615, 0.0814, 0.8869], ["O", 0.5485, 0.4861, 0.8088], ["O", 0.4293, 0.6491, 0.6634], ["Mg", 0.3377, 0.2557, 0.7337], ["Mg", 0.7109, 0.7074, 0.8295], ["O", 0.2749, 0.2734, 0.6833], ["Mg", 0.9686, 0.4758, 0.6072], ["O", 0.2563, 0.571, 0.966], ["O", 0.9862, 0.2436, 0.6769], ["Mg", 0.6636, 0.0387, 0.6335], ["Ba", 0.0417, 0.5046, 0.9424], ["O", 0.0158, 0.7289, 0.9558], ["Mg", 0.7803, 0.4887, 0.8933], ["O", 0.1329, 0.0968, 0.428], ["Mg", 0.4208, 0.2705, 0.6506], ["O", 0.3631, 0.2854, 0.5996], ["Mg", 0.4386, 0.481, 0.4924], ["O", 0.7987, 0.7566, 0.4589], ["O", 0.5076, 0.0658, 0.4507], ["Ba", 0.8289, 0.7818, 0.6225], ["Mg", 0.1987, 0.2428, 0.5873], ["Mg", 0.7162, 0.0362, 0.8642], ["O", 0.1381, 0.2189, 0.8622], ["O", 0.6238, 0.6298, 0.4296], ["O", 0.2492, 0.3761, 0.9108], ["Mg", 0.9021, 0.0904, 0.9389], ["O", 0.556, 0.3787, 0.6665], ["O", 0.095, 0.9996, 0.6908], ["Mg", 0.4968, 0.2567, 0.4601], ["Mg", 0.0736, 0.752, 0.5696], ["Mg", 0.6647, 0.4443, 0.6236], ["O", 0.1691, 0.0998, 0.6195], ["O", 0.4601, 0.0114, 0.8152], ["O", 0.6139, 0.5976, 0.9928], ["Mg", 0.6711, 0.0454, 0.4723], ["Mg", 0.5412, 0.7405, 0.6334], ["O", 0.6911, 0.3413, 0.8854], ["O", 0.9349, 0.1412, 0.5788], ["O", 0.8722, 0.3571, 0.4315], ["Mg", 0.0414, 0.6503, 0.6857], ["Mg", 0.3187, 0.7241, 0.9516], ["Mg", 0.4114, 0.0837, 0.9169], ["Ba", 0.1454, 0.9894, 0.5038], ["O", 0.0525, 0.8642, 0.6112], ["Mg", 0.5526, 0.5465, 0.682], ["O", 0.0181, 0.2125, 0.9538], ["Mg", 0.6036, 0.9273, 0.7994], ["O", 0.0039, 0.5667, 0.453], ["O", 0.69, 0.1029, 0.8118], ["Mg", 0.5993, 0.242, 0.699], ["O", 0.1104, 0.9158, 0.7696], ["O", 0.7122, 0.8757, 0.8489], ["O", 0.4733, 0.5014, 0.9077], ["O", 0.2413, 0.1536, 0.5402], ["Mg", 0.1727, 0.8822, 0.655], ["Mg", 0.1453, 0.1608, 0.6706], ["Mg", 0.1937, 0.8658, 0.9033], ["O", 0.8827, 0.9258, 0.9764], ["Mg", 0.6516, 0.2101, 0.9221], ["O", 0.0943, 0.5702, 0.7727], ["Mg", 0.3113, 0.5466, 0.8914], ["O", 0.289, 0.373, 0.7716], ["Mg", 0.2216, 0.272, 0.5015], ["Ba", 0.0677, 0.6377, 0.8418], ["O", 0.2596, 0.8804, 0.9622], ["Mg", 0.876, 0.2351, 0.4811], ["Mg", 0.2242, 0.9711, 0.7298], ["Mg", 0.0117, 0.0275, 0.612], ["O", 0.3835, 0.3826, 0.9928], ["Mg", 0.2608, 0.5433, 0.7834], ["Mg", 0.2609, 0.3417, 0.852], ["O", 0.5351, 0.3327, 0.5083], ["Mg", 0.5984, 0.601, 0.9311], ["O", 0.3133, 0.2372, 0.454], ["O", 0.0485, 0.8573, 0.8732], ["Mg", 0.5497, 0.4256, 0.862], ["O", 0.8214, 0.0575, 0.4986], ["O", 0.5866, 0.9853, 0.7419], ["O", 0.4704, 0.428, 0.4397], ["O", 0.7705, 0.5382, 0.947], ["Ba", 0.4697, 0.8184, 0.8681], ["Mg", 0.8891, 0.2214, 0.6271], ["O", 0.2653, 0.1212, 0.9522], ["Ba", 0.9235, 0.271, 0.8519], ["O", 0.9575, 0.6209, 0.5782], ["Mg", 0.5311, 0.1485, 0.8401], ["Ba", 0.2589, 0.55, 0.6257], ["O", 0.5839, 0.7591, 0.7957], ["O", 0.3074, 0.4139, 0.5211]]}, "structure_after_r2scan": {"lattice_angstrom": [[11.361, 0.0, 0.0], [0.0, 11.361, 0.0], [0.0, 0.0, 34.729]], "sites_fractional": [["Ge", 0.0139, 0.9946, 0.4052], ["Ge", 0.2205, 0.208, 0.4107], ["Ge", 0.9671, 0.4741, 0.4124], ["Ge", 0.259, 0.7731, 0.4109], ["Ge", 0.4718, 0.989, 0.4053], ["Ge", 0.7656, 0.2595, 0.4049], ["Ge", 0.5179, 0.5125, 0.4051], ["Ge", 0.7348, 0.7203, 0.4124], ["Ge", 0.1192, 0.3687, 0.374], ["Ge", 0.3635, 0.1246, 0.365], ["Ge", 0.1299, 0.8712, 0.364], ["Ge", 0.3711, 0.6278, 0.371], ["Ge", 0.6287, 0.3762, 0.3657], ["Ge", 0.8788, 0.12, 0.3672], ["Ge", 0.6273, 0.8722, 0.3722], ["Ge", 0.8701, 0.6145, 0.3683], ["Ge", 0.0019, 0.2499, 0.3277], ["Ge", 0.248, 0.9974, 0.3239], ["Ge", 0.9969, 0.7445, 0.3274], ["Ge", 0.2465, 0.4967, 0.3303], ["Ge", 0.4988, 0.2495, 0.327], ["Ge", 0.7483, 0.9973, 0.3281], ["Ge", 0.4986, 0.7502, 0.3288], ["Ge", 0.7496, 0.4991, 0.3248], ["Ge", 0.125, 0.125, 0.2862], ["Ge", 0.375, 0.375, 0.2862], ["Ge", 0.125, 0.625, 0.2862], ["Ge", 0.375, 0.875, 0.2862], ["Ge", 0.625, 0.125, 0.2862], ["Ge", 0.875, 0.375, 0.2862], ["Ge", 0.625, 0.625, 0.2862], ["Ge", 0.875, 0.875, 0.2862], ["Ge", 0.0, 0.0, 0.2453], ["Ge", 0.25, 0.25, 0.2453], ["Ge", 0.0, 0.5, 0.2453], ["Ge", 0.25, 0.75, 0.2453], ["Ge", 0.5, 0.0, 0.2453], ["Ge", 0.75, 0.25, 0.2453], ["Ge", 0.5, 0.5, 0.2453], ["Ge", 0.75, 0.75, 0.2453], ["Ge", 0.125, 0.375, 0.2045], ["Ge", 0.375, 0.125, 0.2045], ["Ge", 0.125, 0.875, 0.2045], ["Ge", 0.375, 0.625, 0.2045], ["Ge", 0.625, 0.375, 0.2045], ["Ge", 0.875, 0.125, 0.2045], ["Ge", 0.625, 0.875, 0.2045], ["Ge", 0.875, 0.625, 0.2045], ["Ge", 0.0, 0.25, 0.1636], ["Ge", 0.25, 0.0, 0.1636], ["Ge", 0.0, 0.75, 0.1636], ["Ge", 0.25, 0.5, 0.1636], ["Ge", 0.5, 0.25, 0.1636], ["Ge", 0.75, 0.0, 0.1636], ["Ge", 0.5, 0.75, 0.1636], ["Ge", 0.75, 0.5, 0.1636], ["Ge", 0.125, 0.125, 0.1227], ["Ge", 0.375, 0.375, 0.1227], ["Ge", 0.125, 0.625, 0.1227], ["Ge", 0.375, 0.875, 0.1227], ["Ge", 0.625, 0.125, 0.1227], ["Ge", 0.875, 0.375, 0.1227], ["Ge", 0.625, 0.625, 0.1227], ["Ge", 0.875, 0.875, 0.1227], ["Ge", 0.9984, 0.0043, 0.0833], ["Ge", 0.2498, 0.246, 0.0812], ["Ge", 0.9975, 0.5048, 0.0798], ["Ge", 0.2422, 0.7622, 0.0808], ["Ge", 0.5003, 0.9978, 0.0806], ["Ge", 0.7446, 0.2555, 0.0827], ["Ge", 0.5056, 0.4997, 0.0825], ["Ge", 0.75, 0.7513, 0.0804], ["Ge", 0.1203, 0.369, 0.0409], ["Ge", 0.3757, 0.1204, 0.0394], ["Ge", 0.1224, 0.9008, 0.0377], ["Ge", 0.38, 0.6353, 0.0467], ["Ge", 0.6355, 0.3839, 0.0388], ["Ge", 0.8723, 0.1308, 0.0453], ["Ge", 0.6215, 0.8711, 0.0374], ["Ge", 0.8775, 0.6385, 0.0365], ["Ge", 0.9713, 0.2637, 0.0001], ["Ge", 0.2536, 0.0107, 0.9915], ["Ge", 0.9821, 0.8002, 0.996], ["Ge", 0.2694, 0.4933, 0.0115], ["Ge", 0.4827, 0.2736, 0.0047], ["Ge", 0.7573, 0.0054, 0.0037], ["Ge", 0.519, 0.7156, 0.9988], ["Ge", 0.7604, 0.5062, 0.9953], ["O", 0.7647, 0.7949, 0.555], ["O", 0.333, 0.6391, 0.7544], ["O", 0.0238, 0.2561, 0.4979], ["O", 0.7266, 0.1945, 0.7207], ["O", 0.4653, 0.6251, 0.509], ["O", 0.2647, 0.0881, 0.755], ["Ba", 0.6824, 0.3825, 0.7658], ["Mg", 0.6915, 0.0686, 0.7563], ["Ba", 0.6756, 0.7641, 0.7231], ["Ba", 0.1005, 0.5094, 0.5211], ["O", 0.2112, 0.6648, 0.5648], ["O", 0.1628, 0.7023, 0.6743], ["O", 0.2257, 0.493, 0.837], ["Ba", 0.0668, 0.3451, 0.7332], ["Mg", 0.3777, 0.3577, 0.9363], ["O", 0.9769, 0.7593, 0.5158], ["Ba", 0.8171, 0.7758, 0.9094], ["O", 0.3372, 0.8891, 0.5236], ["Mg", 0.9678, 0.876, 0.7268], ["Mg", 0.8958, 0.5984, 0.7547], ["Mg", 0.6629, 0.3858, 0.53], ["Mg", 0.8384, 0.6486, 0.5397], ["Mg", 0.8551, 0.0898, 0.6988], ["O", 0.5568, 0.4318, 0.5755], ["Mg", 0.428, 0.0611, 0.7654], ["O", 0.3763, 0.877, 0.4275], ["O", 0.8299, 0.6708, 0.8009], ["Mg", 0.4144, 0.3421, 0.7934], ["O", 0.0599, 0.3521, 0.5823], ["O", 0.923, 0.4593, 0.8768], ["O", 0.9044, 0.7197, 0.7124], ["O", 0.5017, 0.1048, 0.6628], ["Mg", 0.7598, 0.1038, 0.5531], ["Ba", 0.8915, 0.9011, 0.8128], ["O", 0.2394, 0.685, 0.8998], ["Mg", 0.4701, 0.9522, 0.6895], ["Mg", 0.1448, 0.2102, 0.9193], ["O", 0.6595, 0.6027, 0.8798], ["O", 0.6437, 0.5928, 0.6417], ["Mg", 0.8292, 0.8636, 0.5059], ["O", 0.8619, 0.4417, 0.7344], ["O", 0.404, 0.2711, 0.8457], ["Ba", 0.3655, 0.0256, 0.5843], ["O", 0.7013, 0.5613, 0.5222], ["Mg", 0.9995, 0.7344, 0.4597], ["O", 0.5007, 0.7457, 0.5783], ["Mg", 0.4863, 0.6029, 0.7735], ["O", 0.4776, 0.7278, 0.9492], ["O", 0.8049, 0.3637, 0.6292], ["O", 0.1782, 0.7491, 0.4519], ["O", 0.5362, 0.0682, 0.8944], ["Mg", 0.4409, 0.9028, 0.4819], ["Mg", 0.6111, 0.8655, 0.5542], ["Mg", 0.3107, 0.7129, 0.7037], ["Mg", 0.6235, 0.6792, 0.4864], ["O", 0.7175, 0.184, 0.446], ["Mg", 0.9546, 0.2604, 0.5498], ["O", 0.7261, 0.0969, 0.9638], ["O", 0.272, 0.9337, 0.8867], ["O", 0.7874, 0.2704, 0.5314], ["Mg", 0.8707, 0.3862, 0.6815], ["Mg", 0.3574, 0.7271, 0.5427], ["O", 0.6198, 0.0245, 0.5771], ["O", 0.6041, 0.8682, 0.4936], ["O", 0.8095, 0.0391, 0.6465], ["O", 0.5859, 0.8624, 0.6579], ["O", 0.4786, 0.2284, 0.7517], ["O", 0.0081, 0.4859, 0.6649], ["O", 0.8293, 0.9721, 0.742], ["O", 0.5003, 0.2452, 0.9551], ["O", 0.969, 0.9057, 0.443], ["Mg", 0.5662, 0.5947, 0.5582], ["Mg", 0.42, 0.3355, 0.5562], ["O", 0.8852, 0.3868, 0.9868], ["O", 0.3096, 0.8894, 0.694], ["Ba", 0.1931, 0.0185, 0.8235], ["O", 0.5947, 0.5554, 0.7331], ["O", 0.8304, 0.062, 0.8883], ["O", 0.5162, 0.4696, 0.8103], ["O", 0.4072, 0.632, 0.6649], ["Mg", 0.3115, 0.2378, 0.7331], ["Mg", 0.6823, 0.6844, 0.8297], ["O", 0.2479, 0.2511, 0.6827], ["Mg", 0.9529, 0.4549, 0.6117], ["O", 0.2312, 0.5707, 0.9703], ["O", 0.9586, 0.2202, 0.6783], ["Mg", 0.6403, 0.0139, 0.6342], ["Ba", 0.0303, 0.5074, 0.9391], ["O", 0.033, 0.7549, 0.9512], ["Mg", 0.7623, 0.4698, 0.8937], ["O", 0.1231, 0.0921, 0.4263], ["Mg", 0.3952, 0.2502, 0.6504], ["O", 0.3433, 0.2617, 0.5988], ["Mg", 0.4199, 0.4672, 0.4924], ["O", 0.7912, 0.7431, 0.4588], ["O", 0.502, 0.0595, 0.4511], ["Ba", 0.8246, 0.7451, 0.6307], ["Mg", 0.1778, 0.2207, 0.5878], ["Mg", 0.6832, 0.0114, 0.867], ["O", 0.1111, 0.201, 0.8632], ["O", 0.6137, 0.6226, 0.4287], ["O", 0.2244, 0.3649, 0.9114], ["Mg", 0.8838, 0.0725, 0.9394], ["O", 0.5309, 0.358, 0.6671], ["O", 0.0633, 0.9781, 0.692], ["Mg", 0.4689, 0.2443, 0.461], ["Mg", 0.0549, 0.7347, 0.5703], ["Mg", 0.6413, 0.4245, 0.6245], ["O", 0.1454, 0.0779, 0.6198], ["O", 0.427, 0.9902, 0.8172], ["O", 0.6065, 0.5895, 0.9897], ["Mg", 0.6658, 0.0284, 0.4717], ["Mg", 0.5217, 0.7189, 0.6339], ["O", 0.6709, 0.3229, 0.8862], ["O", 0.9103, 0.126, 0.581], ["O", 0.867, 0.359, 0.4285], ["Mg", 0.0426, 0.6189, 0.6993], ["Mg", 0.301, 0.7161, 0.9514], ["Mg", 0.3747, 0.0318, 0.9164], ["Ba", 0.1324, 0.9683, 0.503], ["O", 0.0318, 0.8454, 0.6116], ["Mg", 0.5294, 0.5259, 0.6832], ["O", 0.001, 0.1955, 0.9539], ["Mg", 0.5732, 0.9092, 0.8009], ["O", 0.0026, 0.5598, 0.4516], ["O", 0.6592, 0.0764, 0.8139], ["Mg", 0.573, 0.2195, 0.6991], ["O", 0.078, 0.8946, 0.7708], ["O", 0.6816, 0.8499, 0.8526], ["O", 0.4458, 0.4862, 0.9067], ["O", 0.2208, 0.1338, 0.5397], ["Mg", 0.1466, 0.8638, 0.6562], ["Mg", 0.1184, 0.1386, 0.6704], ["Mg", 0.1413, 0.8278, 0.9032], ["O", 0.8741, 0.9184, 0.9774], ["Mg", 0.6289, 0.191, 0.9231], ["O", 0.0689, 0.5619, 0.7573], ["Mg", 0.2842, 0.5254, 0.8886], ["O", 0.263, 0.3598, 0.7691], ["Mg", 0.1994, 0.2554, 0.5022], ["Ba", 0.0343, 0.6193, 0.8347], ["O", 0.2896, 0.881, 0.9675], ["Mg", 0.8594, 0.2085, 0.4835], ["Mg", 0.1924, 0.9541, 0.7311], ["Mg", 0.9868, 0.0074, 0.612], ["O", 0.3705, 0.384, 0.993], ["Mg", 0.2307, 0.5283, 0.7781], ["Mg", 0.2314, 0.3241, 0.8519], ["O", 0.5164, 0.3176, 0.5079], ["Mg", 0.5721, 0.5842, 0.9294], ["O", 0.2943, 0.2304, 0.454], ["O", 0.0028, 0.8185, 0.8711], ["Mg", 0.5281, 0.409, 0.8628], ["O", 0.8072, 0.0351, 0.5024], ["O", 0.5537, 0.9657, 0.7435], ["O", 0.4595, 0.4179, 0.4394], ["O", 0.7732, 0.5415, 0.9458], ["Ba", 0.4239, 0.7829, 0.8617], ["Mg", 0.8611, 0.2006, 0.6294], ["O", 0.2556, 0.1127, 0.9518], ["Ba", 0.8925, 0.2483, 0.8529], ["O", 0.9438, 0.5984, 0.5805], ["Mg", 0.4984, 0.1279, 0.8419], ["Ba", 0.2335, 0.5367, 0.6278], ["O", 0.556, 0.741, 0.7967], ["O", 0.2883, 0.3978, 0.5206]]}, "definitions": "The barrier for holes is the channel's valence edge less the insulator's, and that for electrons is the insulator's conduction edge less the channel's. By our own rule, the glass's valence edge passes over one filled level for every 20 anions, which in oxides usually puts it 0.2 to 0.7 eV under the highest, and with nitrogen can put it further. Its conduction edge passes over up to as many empty levels that are spread over fewer than ten atoms.", "run_times": ["r²SCAN and HSE06 on the channel's crystal in our DFT code (8 atoms): 44 s on 16 vCPUs (Intel Xeon).", "melt, quench and vibrations of the glass with PET-MAD, 6 runs (120 atoms): 1,067 to 2,972 s each on 4 vCPUs (AMD EPYC, Intel Xeon).", "r²SCAN relaxation of the glass in our DFT code, 6 runs (120 atoms): 136 to 436 s each on 16 vCPUs (AMD EPYC, Intel Xeon).", "levels of the glass in our DFT code, once with HSE06 and twice with dielectric-dependent PBE0, 6 runs (120 atoms): 425 to 1,077 s each on 16 vCPUs (AMD EPYC, Intel Xeon).", "melt and quench of the insulator on the channel with PET-MAD, 10 runs (254 atoms): 1,263 to 3,020 s each on 16 vCPUs (AMD EPYC).", "r²SCAN relaxation of the stack in our DFT code, 10 runs (254 atoms): 284 to 1,009 s each on 16 vCPUs (AMD EPYC, Intel Xeon)."]}